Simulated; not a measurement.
{"formula": "Y6PSe3S2", "space_group": "C2/m", "property": "plasma frequency and Fermi velocity", "method": {"name": "r²SCAN", "program": "The DFT code and BoltzTraP2 26.3.1", "known_error": "In our tests on 28 metals, its plasma frequencies missed the measured ones by 13% in the median and were mostly too high, most of all in the magnets Fe and FeSn, at 1.7 and 2.6 times the measured."}, "notes": ["BoltzTraP2 interpolated the bands from 1720 irreducible k-points. The sums over the Fermi surface are at 300 K, without spin–orbit coupling. The plasma frequency is Drude's, unscreened. All electrons are taken to have one mean free path λ, which isn't calculated. Correlations that make electrons heavier are left out."], "values": {"plasma_frequency_eV": 3.74, "rms_fermi_velocity_1e5_m_per_s": 5.69, "resistivity_times_mean_free_path_1e-16_ohm_m2": 21.3, "lowest_plasma_frequency_eV": 2.86, "highest_plasma_frequency_eV": 4.12, "resistivity_times_mean_free_path_along_best_axis_1e-16_ohm_m2": 17.8, "resistivity_times_mean_free_path_along_worst_axis_1e-16_ohm_m2": 33.1}, "structure": {"cell": {"a": 6.908, "b": 11.963, "c": 7.029, "beta": 109.11}, "sites": [["Y", "4i", 0.253, 0, 0.7746], ["Y", "8j", 0.2392, 0.1638, 0.2258], ["P", "2a", 0, 0, 0], ["Se", "2d", 0, 0.5, 0.5], ["Se", "4h", 0, 0.1677, 0.5], ["S", "4g", 0, 0.3332, 0]], "relaxed_in": "r²SCAN", "starting_structure": "a calculated one from the Alexandria database"}, "ground_state": {"method": "r²SCAN", "program": "dft", "energy_above_hull_meV_per_atom": 0, "magnetic_order": "none"}, "notes_on_the_results": {"notes": ["The plasma frequency is 4.12 eV at 7° from a, 4.09 along b and 2.86 at 7° from the normal to the ab plane, with a root mean square of 3.74. On their own k-mesh, these sums have 0.38 states per eV and atom at the Fermi level.", "The resistivity times λ is 17.8 × 10⁻¹⁶ Ω m² at 5° from a, 18.3 along b and 33.1 at 5° from the normal to the ab plane, with a harmonic mean of 21.3."]}, "run_times": {"this_property": ["r²SCAN single point with band energies, 7 runs (12 atoms, 192 k-points): from 19 s (bands at 228 k-points) to 80 s (bands at 1,720 k-points) on 16 vCPUs (AMD EPYC), summing to 4.2 min.", "BoltzTraP2, band interpolation and Boltzmann transport, 4 runs (12 atoms): from 4 s (5 bands, 84 irreducible k-points) to 13 s (6 bands, 1,720 irreducible k-points) on 4 vCPUs (AMD EPYC), summing to 26 s.", "Together these used 70 vCPU-minutes."]}}